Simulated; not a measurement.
{"formula": "AcScMoO6", "space_group": "P312", "property": "relaxed structure and formation energy", "method": {"name": "r²SCAN", "program": "dft", "known_error": "On oxides and halides in our tests, it missed measured formation enthalpies by 0.07 eV per atom and volumes by 1% on average."}, "notes": ["A learned potential took the relaxation's first steps, and DFT finished it. No distortion of lower symmetry was looked for, except any that an order of spins or orbitals brings, so the crystal may be unstable against one.", "The values with spin–orbit coupling rest on a further run, with no atom moved. All the others leave it out.", "The hull is built from a list of measured and predicted phases of these elements, in the same method. Most of those were relaxed by a learned potential and then loosely by DFT, which in a few left the potential's cell as it was.", "In our tests the cohesive energies of 22 transition metals missed by 0.4 eV per atom on average, and a compound carries its elements' errors in proportion.", "Our list of phases has no other structure of this formula, so none was compared.", "Actinium has no stable isotope, so this crystal is radioactive.", "The gap in r²SCAN is typically 20 to 30% too narrow, by our tests."], "values": {"formation_energy_eV_per_atom": -3.117, "energy_above_hull_meV_per_atom": 48, "cohesive_energy_eV_per_atom": 6.48, "band_gap_eV": 2.86, "gap_is_direct": true, "least_direct_gap_eV": 2.86, "density_g_per_cm3": 5.93, "volume_Å3_per_atom": 14.44, "magnetic_order": "none", "formation_energy_with_spin_orbit_eV_per_atom": -3.115, "band_gap_with_spin_orbit_eV": 2.82, "least_direct_gap_with_spin_orbit_eV": 2.82, "dimensions_of_bonding": 3, "is_polar": false, "nearest_neighbours_Å": {"Mo–O": 1.92, "Sc–O": 2.08, "Ac–O": 2.54}, "neighbours": {"Sc": "6 O at 2.08 Å [ScO₆ octahedron, angles 76 to 96°]", "Ac": "6 O at 2.54 Å [AcO₆ octahedron, angles 87 to 97°]", "Mo": "6 O at 1.92 Å [MoO₆ octahedron, angles 84 to 96°]", "O": "1 Mo at 1.92 Å, 1 Sc at 2.08 Å (Mo–O–Sc 100°) and 1 Ac at 2.54 Å"}, "shortest_distances_of_other_pairs_Å": {"Sc–Mo": 3.08}, "lowest_mixture_of_other_formulas": [{"formula": "Ac2Mo3O12", "space_group": "C2/c", "share_of_atoms": 0.472, "formation_energy_eV_per_atom": -2.756, "structure_is_by_analogy": true}, {"formula": "Sc2O3", "space_group": "Ia-3", "share_of_atoms": 0.278, "formation_energy_eV_per_atom": -3.857, "structure_is_from": "the Materials Project"}, {"formula": "Ac2MoO6", "space_group": "I4_1/acd", "share_of_atoms": 0.25, "formation_energy_eV_per_atom": -3.166, "structure_is_by_analogy": true}], "energy_above_that_mixture_meV_per_atom": 48}, "structure": {"cell": {"a": 5.329, "c": 5.283}, "sites": [["Sc", "1a", 0, 0, 0], ["Ac", "1d", "1/3", "2/3", 0.5], ["Mo", "1e", "2/3", "1/3", 0], ["O", "6l", 0.3565, 0.0549, 0.7924]], "relaxed_in": "r²SCAN", "before_relaxation": {"source": "a calculated one from the Alexandria database", "space_group": "P312", "cell": {"a": 5.386, "c": 5.316}, "sites": [["Sc", "1a", 0, 0, 0], ["Ac", "1d", "1/3", "2/3", 0.5], ["Mo", "1e", "2/3", "1/3", 0], ["O", "6l", 0.3548, 0.0506, 0.7915]]}}, "notes_on_the_results": {"notes": ["Through its 6 O, Sc shares edges with 3 Mo, and corners with 6 Ac. Through its 6 O, Ac shares corners with 6 Sc and 6 Mo. Through its 6 O, Mo shares edges with 3 Sc, and corners with 6 Ac.", "The formation energy is relative to hcp Sc (ferromagnetic in r²SCAN, unlike the real metal; the moments lower that metal by about 40 meV per Sc atom), fcc Ac, bcc Mo and O₂ molecules.", "No moments survive from a start with parallel spins.", "The band gap is direct, at Γ."]}, "run_times": {"relaxation_and_ground_state": ["The learned potential PET-MAD, first guess at the structure, which DFT may not use (9 atoms): 10 s on 4 vCPUs (AMD EPYC).", "r²SCAN single point, 3 runs (9 atoms): from 6 s (4×4×4 k-mesh) to 47 s (81 k-points, spin-polarised) on 4 vCPUs (Intel Xeon), summing to 74 s.", "r²SCAN relaxation (9 atoms, 81 k-points, 6 steps): 78 s on 4 vCPUs (Intel Xeon).", "r²SCAN single point with band energies, 2 runs (9 atoms, 81 k-points): 13 s (bands at 3 k-points) and 35 s (bands at 65 k-points) on 4 vCPUs (Intel Xeon).", "r²SCAN+SOC single point with band energies (9 atoms, 4×4×4 k-mesh, bands at 8 k-points): 66 s on 4 vCPUs (Intel Xeon).", "Together these used 18 vCPU-minutes."]}}